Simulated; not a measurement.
{"film": "amorphous ZrSiO₄", "guest": "Ca", "method": "Plane-wave PAW DFT in our DFT code, at Γ, in fixed periodic cells with one added atom of the guest. Many starts were proposed by a learned potential, and r²SCAN found every structure here, with a cutoff of 330 eV, coarse grids and a held total spin. Energies are single points at those structures, with a free spin and the program's search for lower electronic states, in r²SCAN, r²SCAN+rVV10 and PBEsol at 570 eV, and in HSE06 and DD-PBE0 at 510 eV. (The cutoffs are smooth, and the program's warnings quote their upper ends, 10% higher.) Another method may prefer another site, spin or path than r²SCAN's. DD-PBE0 is PBE0 with 1/ε∞ of exact exchange, here 0.3. A full shell with a wide gap was tested for a magnetic state only in r²SCAN. There is no spin–orbit coupling, and no thermal or zero-point term. A cell's highest filled and lowest empty Kohn–Sham levels are given where they lie at the guest, shifted for its images, which can put them outside the gap.", "cells": "The film is modelled by 6 periodic cells, with no surface, which were chosen from 8 for a low energy, a wide gap and few dangling bonds. First the learned potential PET-MAD-S 1.6 quenched them from the melt at a median rate of about 70 K/ps, with springs to keep hot anions from pairing. r²SCAN, in an earlier build of our DFT code, then aged each by keeping whichever of over 100 local disturbances lowered it, and r²SCAN+rVV10 relaxed it to zero stress. This record uses 2 of them.", "check_against_measurements": "We found no measured energy of solution or charge level to check these against. Ten ions' bonds in silica, two silicate glasses and As₂Se₃ were a mean of 3.7% from those in X-ray absorption, and mostly too long, which missed our mark of 3%. The measured ions have compensating charges nearby, which these lack, and six are in a glass of another composition.", "known_errors": "Cells scatter by a median 0.14 eV, and in 10 trials another seed's first search moved the stablest energy by a mean of 0.15 eV (each about 6% of a typical one), and at worst by 0.65 eV. In cells four times as large, 9 energies at charge +1 moved by a mean of 0.02 eV (about 1%), 16 at +2 by 0.10 eV (2%), and 10 at higher charges by 0.25 eV (5%), and at worst by 0.53 eV. About a tenth of charged sites have a potential that is centred away from the guest, and can be further off. VASP's r²SCAN, at the same structures, differed from 21 energies of solution by a mean of 0.04 eV (1.5%). A search twice as hard found a site over 0.1 eV lower for 16 of 81 charges, and ended that much higher for 3. Real films have rarer and deeper sites, and other defects, than a few small cells do, and their density may differ.", "film_alone": {"atoms_in_a_cell": {"O": 72, "Si": 18, "Zr": 18}, "density_g_per_cm3": 3.84, "r²SCAN_permittivity_at_Γ_as_a_median_of_three_cells": {"static": 10.43, "optical": 3.29}, "gap_at_Γ_eV": {"r²SCAN": 4.34, "r²SCAN+rVV10": 4.32, "PBEsol": 3.81, "HSE06": 5.51, "DD-PBE0": 6.78}}, "definitions": "An energy of solution is that of moving one atom from its own crystal (fcc Ca, relaxed in each semilocal method on a dense mesh), or from the vacuum, to the lowest site found in a cell. Any electrons go to or from the middle of that method's gap. A real contact sets another Fermi level, and each eV higher adds the charge × 1 eV, so a negative energy needn't mean that the metal dissolves. A charge is the whole cell's, and needn't be the guest's oxidation state. Its images are corrected by Kumagai and Oba's scheme. Charges from 0 to +2 were tried. A learned potential relaxed over 100 starts in a cell, in its voids and its bonds, and at each charge r²SCAN relaxed the lowest few and some others. In cell 1 r²SCAN also started from low sites found there for W, Ti and Ir. In cell 2 r²SCAN also started from low sites found there for Ag, Au and Ti. The guest replaces no atom, so a slow reaction with the film could end lower. A charge has values only if r²SCAN leaves no loose electron, hole or spin in the film in at least half of the cells, though the film's own bonds may take up or give a pair of electrons. A level under 0 or over the gap lies in a band. Two of the film's atoms count as bonded up to 0.33 Å over their covalent radii's sum, unless both are Si, Ge, B or P and they share two or more N, O or C neighbours. A bond is listed as broken or made only if their distance also changes by over 0.5 Å, and a metal's contacts with metals, Si or Ge aren't listed.", "stablest_charge_at_mid-gap": {"r²SCAN": "+2", "r²SCAN+rVV10": "+2", "PBEsol": "+2", "HSE06": "+2", "DD-PBE0": "+2"}, "its_mean_energy_of_solution_eV": {"from_its_crystal": {"r²SCAN": -5.09, "r²SCAN+rVV10": -5.29, "PBEsol": -4.85}, "from_the_free_atom": {"r²SCAN": -7.19, "r²SCAN+rVV10": -7.53, "PBEsol": -6.96, "HSE06": -6.97, "DD-PBE0": -7.14}}, "methods_agree_on": {"the_sign_from_its_crystal": true, "the_sign_from_the_free_atom": true}, "by_charge": {"+2": {"mean_from_its_crystal_eV": {"r²SCAN": -5.09, "r²SCAN+rVV10": -5.29, "PBEsol": -4.85}, "mean_from_the_free_atom_eV": {"r²SCAN": -7.19, "r²SCAN+rVV10": -7.53, "PBEsol": -6.96, "HSE06": -6.97, "DD-PBE0": -7.14}, "r²SCAN_lowest_sites": {"cell 1": {"from_its_crystal_eV": -4.99, "charge_correction_in_that_eV": 0.69, "film's_bonds_changed": {"broken": {"Zr–O": 1}, "made": {"Zr–O": 4}}, "neighbours_Å": "O 2.29, O 2.34, O 2.47, O 2.51, O 2.52, O 2.53", "guest's_Bader_charge_e": 1.65, "cell's_moment_μB": 0, "atoms_within_3.6_Å_of_the_guest_xyz": "O -1.36 -1.79 -0.46; O -1.38 0.98 1.61; O 1.11 -0.04 2.21; O 2.39 0.23 -0.71; O -1.21 1.38 -1.72; O 0.72 -1.18 -2.12; Si 1.94 -0.11 -2.29; O -0.95 -1.49 2.67; O 1.27 1.32 -2.70; Zr -1.72 -2.74 1.26; Si -0.21 1.89 -2.95; Zr -0.90 -2.48 -2.32; Si 2.19 1.06 2.60"}, "cell 2": {"from_its_crystal_eV": -5.18, "charge_correction_in_that_eV": 0.81, "film's_bonds_changed": {"broken": {"Zr–O": 4}, "made": {"Zr–O": 4}}, "neighbours_Å": "O 2.27, O 2.37, O 2.44, O 2.48, O 2.51, O 2.65", "guest's_Bader_charge_e": 1.68, "cell's_moment_μB": 0, "atoms_within_3.6_Å_of_the_guest_xyz": "O -1.97 -1.04 -0.47; O 1.14 -1.09 -1.76; O -0.03 -1.30 2.06; O 1.88 0.39 1.56; O -0.30 2.09 1.36; O -1.39 1.45 -1.74; Zr 0.58 0.35 3.21; Si 2.18 -0.13 -2.57; Zr -2.51 -0.12 -2.34"}}}}, "charges_with_no_value": {"0": "In r²SCAN an electron lies in the film, away from the guest, in most or all of the cells.", "+1": "In r²SCAN an electron lies in the film, away from the guest, in most or all of the cells."}, "run_times": ["the guest's starting places, by geometry alone, 2 runs: 5 to 6 s each on 4 vCPUs (AMD EPYC 9755).", "relaxations with a learned potential, and not DFT, 12 runs (109 atoms): 7 to 17 s each on one shared H100.", "relaxations at each charge, in r²SCAN at the searches' cutoff, in our DFT code, 2 runs (109 atoms): 45 to 52 s each on one H100.", "relaxations at each charge, in r²SCAN at the searches' cutoff, in our DFT code, 4 runs (109 atoms): 2 to 312 s each on 4 vCPUs (AMD EPYC 9755).", "single points in r²SCAN, then r²SCAN+rVV10, then PBEsol, with the search for lower states, in our DFT code, 4 runs (108 to 109 atoms): 109 to 175 s each on 8 vCPUs (AMD EPYC, AMD EPYC 9755).", "single points in HSE06, then DD-PBE0, with the search for lower states, in our DFT code, 2 runs (108 atoms): 16 to 18 s each on one H200.", "relaxations of the film with the guest taken out, in r²SCAN at the searches' cutoff, in our DFT code, 2 runs (108 atoms): 82 to 90 s each on 4 vCPUs (AMD EPYC 9755).", "single points in HSE06, then DD-PBE0, with the search for lower states, in our DFT code, 2 runs (109 atoms): 16 to 17 s each on one H100.", "single points in r²SCAN, with the search for lower states, in our DFT code (108 atoms): 88 s on 8 vCPUs (AMD EPYC 9755).", "the free atom in r²SCAN, in our DFT code (1 atoms): 54 s on 8 vCPUs (AMD EPYC).", "the free atom in r²SCAN+rVV10, in our DFT code (1 atoms): 56 s on 8 vCPUs (AMD EPYC).", "the free atom in PBEsol, in our DFT code (1 atoms): 7 s on 8 vCPUs (AMD EPYC).", "the free atom in HSE06, in our DFT code (1 atoms): 33 s on 8 vCPUs (AMD EPYC).", "the free atom in DD-PBE0, in our DFT code (1 atoms): 58 s on 8 vCPUs (AMD EPYC).", "the guest's own crystal, relaxed in r²SCAN, in our DFT code (1 atoms): 35 s on 8 vCPUs (AMD EPYC).", "the guest's own crystal, relaxed in r²SCAN+rVV10, in our DFT code (1 atoms): 47 s on 8 vCPUs (AMD EPYC).", "the guest's own crystal, relaxed in PBEsol, in our DFT code (1 atoms): 14 s on 8 vCPUs (AMD EPYC)."]}